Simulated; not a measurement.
{"formula": "Ba3MgSb2O9", "space_group": "P6_3/mmc", "property": "quasiparticle band gap", "method": {"name": "G₀W₀ from r²SCAN, without phonons or spin–orbit coupling, but for the values that name the coupling", "program": "dft", "known_error": "In our tests on 25 oxides such as SnO₂, CaO and LaAlO₃, G₀W₀ from r²SCAN missed 12 measured band gaps by 0.4 eV on average, either way, and lay 0.3 above 13 edges of absorption."}, "notes": ["For the gap with spin–orbit coupling, each band edge is moved as the coupling moves it in r²SCAN.", "Excitons absorb light below this gap: by some tens of meV in a covalent semiconductor, by up to several tenths of an eV in an oxide, and by 1 to 4 eV where molecular ions or separate groups, such as NO₂⁻ or VO₄³⁻, hold them.", "The DFT code gives the quasiparticle levels, and our own scripts extrapolate them in plane waves and k-points and interpolate them onto a denser mesh of k-points."], "values": {"band_gap_eV": 5.57, "gap_type": "direct", "valence_top_at": "Γ", "conduction_bottom_at": "Γ", "least_direct_gap_eV": 5.57, "numerical_error_eV": 0.07, "quasiparticle_weight_at_valence_top": 0.78, "quasiparticle_weight_at_conduction_bottom": 0.84, "gap_between_the_same_states_in_r²SCAN_eV": 3.8, "gap_between_the_same_states_with_bare_exchange_eV": 13.4, "band_gap_with_spin_orbit_eV": 5.57, "least_direct_gap_with_spin_orbit_eV": 5.57}, "structure": {"cell": {"a": 5.859, "c": 14.459}, "sites": [["Ba", "2b", 0, 0, 0.25], ["Ba", "4f", "1/3", "2/3", 0.0891], ["Mg", "2a", 0, 0, 0], ["Sb", "4f", "1/3", "2/3", 0.6512], ["O", "6h", 0.5185, 0.037, 0.25], ["O", "12k", 0.1692, 0.3384, 0.5837]], "relaxed_in": "r²SCAN", "starting_structure": "a measured one from the Crystallography Open Database"}, "ground_state": {"method": "r²SCAN", "program": "dft", "energy_above_hull_meV_per_atom": 0, "band_gap_eV": 3.8, "band_gap_with_spin_orbit_eV": 3.81, "magnetic_order": "none"}, "notes_on_the_results": {"notes": ["On 18 k-points, with the screening and the empty bands cut off at 100 eV, G₀W₀'s gap is an unconverged 5.32 eV. Extrapolating the mesh, from 9 and 18 points, changes that by −0.01 eV. Extrapolating the basis, by runs with harder PAW files and cutoffs of up to 260 eV on a coarser mesh, and by a remainder that is fitted to higher cutoffs in small cells, changes it by +0.26 eV. The numerical error is about ±0.07 eV, mostly from the basis.", "Spin–orbit coupling changes r²SCAN's gap by under 0.02 eV."]}, "run_times": {"this_property": ["G₀W₀@r²SCAN quasiparticle energies with their ground state, 3 runs (30 atoms): from 75 s (4 k-points, 1,100 bands, 100 eV screening cutoff) to 2.5 min (4 k-points, 1,186 bands, 105 eV screening cutoff) on 4 vCPUs (Intel Xeon), summing to 5.8 min.", "G₀W₀@r²SCAN quasiparticle energies with their ground state, 2 runs (30 atoms): 66 s (18 k-points, 1,100 bands, 100 eV screening cutoff) and 73 s (4 k-points, 2,205 bands, 165 eV screening cutoff) on 16 vCPUs (Intel Xeon).", "G₀W₀@r²SCAN quasiparticle energies with their ground state (30 atoms, 4 k-points, 4,228 bands, 260 eV screening cutoff): 96 s on 60 vCPUs (Intel Xeon).", "r²SCAN single point with band energies (30 atoms, 32 k-points, bands at 4 k-points): 15 s on 4 vCPUs (Intel Xeon).", "r²SCAN+SOC single point with band energies (30 atoms, 32 k-points, with a search for the band edges over many further k-points): 33 s on 16 vCPUs (Intel Xeon).", "Together these used 2.8 vCPU-hours."]}}